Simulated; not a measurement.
{"formula": "Zr3N4", "space_group": "I-43d", "property": "effective masses", "method": {"name": "r²SCAN without spin–orbit coupling or phonons, as the bare bands' conductivity masses, averaged over each edge's carriers at 300 K", "program": "The DFT code and BoltzTraP2 26.3.1", "known_error": "In our tests against HSE06 with spin–orbit coupling, r²SCAN's mean masses were 8% off for the electrons of 12 semiconductors and 13% off for the holes of nine, which were mostly too light."}, "notes": ["The distance to the next band is the least at one k-point, among the states within 0.1 eV of the edge.", "Spin–orbit coupling splits a degenerate valence top, and in our tests on nine cubic crystals made the holes' density-of-states mass 1.8 times lighter.", "The remaining notes are on the crystal's structure and ground state.", "The measured crystal that matches it was made under high pressure, and may be only metastable at normal pressure.", "A real form can lie above another if it is made at high pressure or temperature. DFT can also misrank two forms, as r²SCAN puts rutile above anatase, and hcp Co above bcc."], "caution": "The crystal's structure or ground state is in some doubt; see the notes after the results.", "structure": {"cell": {"a": 6.777}, "sites": [["Zr", "12a", 0.375, 0, 0.25], ["N", "16c", 0.0645, 0.0645, 0.0645]], "relaxed_in": "r²SCAN", "starting_structure": "a measured one from the Crystallography Open Database"}, "values": {"electron_mass_mₑ": 0.43, "electron_density_of_states_mass_mₑ": 0.66, "effective_density_of_conduction_states_at_300_K_per_cm3": 1.3e+19, "conduction_bottom_at": "Γ", "distance_to_the_next_conduction_band_eV": 0.0, "hole_mass_mₑ": 0.8, "hole_density_of_states_mass_mₑ": 1.8, "effective_density_of_valence_states_at_300_K_per_cm3": 5.9e+19, "valence_top_at": "Γ", "distance_to_the_next_valence_band_eV": 0.0}, "ground_state": {"method": "r²SCAN", "program": "dft", "energy_above_hull_meV_per_atom": 61, "magnetic_order": "none"}, "notes_on_the_results": {"notes": ["Two bands meet at the conduction bottom.", "Three bands meet at the valence top.", "The remaining notes are on the crystal's structure and ground state.", "The crystal lies 61 meV per atom above another structure of this formula, one from the Materials Project in space group Pnma.", "At its size, the gap in r²SCAN is typically 20 to 40% too narrow, by our tests, and can be under half the real one."]}, "run_times": {"this_property": ["r²SCAN single point with band energies, 4 runs (14 atoms, 4×4×4 k-mesh): from 9 s (bands at 20 k-points) to 24 s (bands at 61 k-points) on 4 vCPUs (Intel Xeon), summing to 72 s.", "r²SCAN single point with band energies, 2 runs (14 atoms, 4×4×4 k-mesh, bands at 320 k-points): 21 to 31 s each on 16 vCPUs.", "BoltzTraP2, band interpolation and Boltzmann transport (14 atoms, 5 bands, 170 irreducible k-points): 7 s on 4 vCPUs (AMD EPYC).", "Together these used 19 vCPU-minutes."]}}